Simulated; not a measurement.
{"formula": "C10H12CoN6O6", "space_group": "C2/c", "property": "relaxed structure and formation energy", "method": {"name": "r²SCAN+rVV10", "program": "dft", "known_error": "On molecular and organic crystals with hydrogen in our tests, none with a Hubbard U, it put 14 formation energies 0.1 eV per atom below their measured enthalpies, and made volumes 5% too small, on average. Its competing phases and elements may have used any of our builds. Put on one zero, their energies agreed within 0.13 meV per atom in nine of ten, but about one magnetic run in fifty ended in another state."}, "notes": ["The hull is built from a list of measured and predicted phases of these elements, in the same method. Most of those were relaxed by a learned potential and then loosely by DFT, which in a few left the potential's cell as it was.", "In our tests the cohesive energies of 22 transition metals missed by 0.4 eV per atom on average, and a compound carries its elements' errors in proportion.", "The formation energy leaves out zero-point energy, which matters with so much hydrogen, and in our tests those of compounds rich in N–H bonds lay 0.06 to 0.19 eV per atom below their measured enthalpies.", "The cohesive energy is relative to free atoms, and not to free molecules.", "An organic compound can lie far above the hull and still keep, since its bonds change only over high barriers.", "The groups are judged by their atoms' distances, and leave out bonds to metals.", "A label such as C1 counts that element's sites, in the structure's order.", "The formation energy is relative to ferromagnetic fcc Co (lower in r²SCAN+rVV10 than its usual form), graphite, O₂ molecules, N₂ molecules and H₂ molecules.", "Our list of phases has no other structure of this formula, so none was compared.", "Without a U, the gap in r²SCAN+rVV10 of a compound with moments on an open d shell can be several times too narrow.", "r²SCAN+rVV10 can choose the wrong magnetic order, or give one to a crystal that really has none."], "caution": "Some of these results are doubtful; see the notes after them.", "structure": {"cell": {"a": 7.653, "b": 12.548, "c": 13.447, "beta": 90.64}, "sites": [["Co", "4e", 0, 0.2032, 0.25], ["C", "8f", 0.0139, 0.2377, 0.5722], ["C", "8f", 0.044, 0.2559, 0.4721], ["C", "8f", 0.1403, 0.1168, 0.0681], ["C", "8f", 0.1654, 0.0959, 0.965], ["C", "8f", 0.2273, 0.0564, 0.1502], ["O", "8f", 0.186, 0.082, 0.2381], ["O", "8f", 0.1644, 0.4851, 0.3718], ["O", "8f", 0.1947, 0.3137, 0.2632], ["N", "8f", 0.0344, 0.195, 0.0965], ["N", "8f", 0.0882, 0.1595, 0.8961], ["N", "8f", 0.2359, 0.4842, 0.0673], ["H", "8f", 0.0742, 0.2877, 0.629], ["H", "8f", 0.1281, 0.3188, 0.4461], ["H", "8f", 0.174, 0.3829, 0.2971], ["H", "8f", 0.1688, 0.4743, 0.5151], ["H", "8f", 0.2351, 0.5041, 0.1406], ["H", "8f", 0.2168, 0.1743, 0.7888]], "relaxed_in": "r²SCAN+rVV10", "before_relaxation": {"source": "a measured one from the Crystallography Open Database", "space_group": "C2/c", "cell": {"a": 7.882, "b": 12.747, "c": 13.685, "beta": 91.92}, "sites": [["Co", "4e", 0, 0.1953, 0.25], ["C", "8f", 0.0027, 0.2388, 0.5689], ["C", "8f", 0.0409, 0.2515, 0.4717], ["C", "8f", 0.1353, 0.1131, 0.069], ["C", "8f", 0.1681, 0.0979, 0.9681], ["C", "8f", 0.2162, 0.0496, 0.1511], ["O", "8f", 0.1809, 0.0759, 0.2365], ["O", "8f", 0.1872, 0.4766, 0.3712], ["O", "8f", 0.1902, 0.3065, 0.2603], ["N", "8f", 0.0312, 0.1885, 0.0961], ["N", "8f", 0.0994, 0.1641, 0.9006], ["N", "8f", 0.2345, 0.4797, 0.0635], ["H", "8f", 0.0508, 0.2847, 0.6148], ["H", "8f", 0.1164, 0.3035, 0.4535], ["H", "8f", 0.1779, 0.3585, 0.2867], ["H", "8f", 0.1888, 0.4768, 0.5224], ["H", "8f", 0.2173, 0.4862, 0.1249], ["H", "8f", 0.25, 0.1806, 0.7805]]}}, "values": {"formation_energy_eV_per_atom": -0.46, "energy_above_hull_meV_per_atom": 140, "cohesive_energy_eV_per_atom": 4.92, "band_gap_eV": 1.48, "gap_is_direct": false, "least_direct_gap_eV": 1.55, "density_g_per_cm3": 1.91, "volume_Å3_per_atom": 9.22, "magnetic_order": "ferromagnetic", "kind_of_order_is_decided_in_this_method": false, "net_moment_μB_per_formula_unit": 3.0, "covalent_groups_of_non_metals_per_formula_unit": {"C5H4N3O2": 2, "H2O": 2}, "dimensions_of_bonding": 0, "is_polar": false, "nearest_neighbours_Å": {"O–H": 0.99, "N–H": 1.01, "C–H": 1.08, "C–O": 1.26, "C–N": 1.33, "Co–O": 2.04}, "neighbours": {"Co": "4 O (2 at 2.04 and 2 at 2.09 Å) and 2 N at 2.09 Å [CoO₄N₂ octahedron, angles 78 to 98°]", "C1 and C2": "1 H at 1.08 to 1.09 Å, 1 N at 1.33 to 1.34 Å and 1 C at 1.39 Å (N–C–C 120 to 123°)", "C3": "1 N at 1.33 Å and 2 C at 1.43 and 1.49 Å", "C4": "2 N at 1.33 and 1.35 Å and 1 C at 1.43 Å", "C5": "2 O at 1.26 and 1.27 Å (125° apart) and 1 C at 1.49 Å", "O1": "1 C at 1.27 Å and 1 Co at 2.09 Å (C–O–Co 116°)", "O2": "1 C at 1.26 Å", "O3": "2 H at 0.99 Å (108° apart) and 1 Co at 2.04 Å", "N1": "2 C at 1.33 and 1.34 Å (120° apart) and 1 Co at 2.09 Å", "N2": "2 C at 1.33 and 1.35 Å (118° apart)", "N3": "2 H at 1.01 and 1.02 Å (123° apart) and 1 C at 1.33 Å", "H1 and H2": "1 C at 1.08 to 1.09 Å", "H3": "1 O at 0.99 Å, facing 1 O at 1.63 Å (O–H···O 168°)", "H4 and H5": "1 N at 1.01 to 1.02 Å, facing 1 O at 1.93 to 1.99 Å (N–H···O 131 to 156°)", "H6": "1 O at 0.99 Å, facing 1 N at 1.77 Å (O–H···N 170°)"}, "lowest_mixture_of_other_formulas": [{"formula": "NH4CH2O2N", "space_group": "Ibam", "share_of_atoms": 0.629, "formation_energy_eV_per_atom": -0.731, "structure_is_from": "the Materials Project"}, {"formula": "C", "share_of_atoms": 0.217}, {"formula": "N2", "space_group": "P4_2/mnm", "share_of_atoms": 0.057, "formation_energy_eV_per_atom": -0.047, "structure_is_from": "the Materials Project"}, {"formula": "CoCO3", "space_group": "R-3c", "share_of_atoms": 0.057, "formation_energy_eV_per_atom": -1.426, "structure_is_from": "the Materials Project"}, {"formula": "Co3O4", "space_group": "Fd-3m", "share_of_atoms": 0.04, "formation_energy_eV_per_atom": -1.409, "structure_is_from": "the Materials Project"}], "energy_above_that_mixture_meV_per_atom": 140}, "measured": ["Measured at 295 K: a = 7.882 Å, b = 12.747 Å, c = 13.685 Å and β = 91.92° (Bouchene et al., Acta Crystallographica E, 2013; COD 2237425). The relaxed volume is 6.0% smaller. In the measured cell, the relaxed fractional coordinates put every atom but H within 0.21 Å of its measured place, and every H within 0.35 Å. A measured place of H is often rough, above all where it was found with X-rays, which hardly see H and put it too near the atom that it is bonded to."], "notes_on_the_results": {"notes": ["DFT reaches this structure both by itself and after a learned potential has taken the relaxation's first steps. No distortion of lower symmetry was looked for, except any that an order of spins or orbitals brings, so the crystal may be unstable against one.", "Another state ties with parallel spins, which are shown by convention.", "Its volume ends 6% smaller than in the measured structure from which it began. The calculation leaves out thermal and zero-point expansion.", "The strongest bonds, judged by their lengths, form separate CoC₁₀O₆N₆H₁₂ groups, and the shortest contact between those is O–H at 1.63 Å. Between atoms other than H it is O–O at 2.61 Å.", "The magnetic order is undecided, since the lowest states are too close to rank with confidence. The spins lie 7.3 Å or more apart and hardly couple, so they would be paramagnetic at all but the lowest temperatures.", "The band gap runs from the top of the valence bands at a point near k = (0.44, 0, −0.2) in the minority spin to the bottom of the conduction bands at the zone-boundary point k = (0, 1, 0) in the other. The least direct gap within one spin lies at a point near k = (0.29, 0.72, 0.42). Here k is in the reciprocal axes of the conventional cell."]}, "run_times": {"relaxation_and_ground_state": ["The learned potential PET-OMat, first guess at the structure, which DFT may not use (70 atoms): 19 s on 4 vCPUs (Intel Xeon).", "r²SCAN+rVV10 single point, 15 runs: from 10 s (70 atoms, 12 k-points, light settings) to 36 s (140 atoms, 9 k-points, spin-polarised, light settings) on 16 vCPUs, summing to 4.9 min.", "r²SCAN+rVV10 relaxation, 8 runs (70 atoms): from 36 s (12 k-points, spin-polarised, 9 steps) to 3.0 min (18 k-points, spin-polarised, 15 steps) on 16 vCPUs (Intel Xeon), summing to 12 min.", "r²SCAN+rVV10 single point with band energies, 2 runs (70 atoms, 60 k-points, spin-polarised): 67 s (bands at 45 k-points) and 68 s (bands at 30 k-points) on 16 vCPUs (Intel Xeon).", "Together these used 5.1 vCPU-hours."]}}